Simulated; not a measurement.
{"formula": "Ba2PdSn6", "space_group": "P-3m1", "property": "orbital make-up of the electronic states", "method": {"name": "r²SCAN, with Löwdin's projections of the states", "program": "our DFT code", "known_error": "In our tests on 61 crystals, our DFT code and VASP agreed within 0.05 eV on a centre and 1 point on a share nine times in ten, but another choice of orbitals often changes a share by 10 to 60% of itself, and typically moves a centre by 0.1 eV, or by 0.3 for an early metal's d and 0.7 for a metal's p."}, "notes": ["Our DFT code projects the states on free atoms' orbitals, made orthogonal by Löwdin's method, and our own script averages over energy, so counts and shares are approximate.", "A shell's centre is the mean energy of the middle 80% of its filled states, over all its element's atoms, and its marks are the means around their 10% and 90% points. Its count includes its share of the bonds, so a formally empty shell has one too.", "Energies are from the Fermi level, and states are counted down to −12 eV, or −17 for Ba 5p, Sn 5s and Sn 5p. A shell may have gaps between its marks, so its centre is a mean and needn't be a level. Weight in a distant band can pull a mark far out, and the centre too.", "Densities of states are of both spins, and are converged to about 5%, except beside narrow peaks and in dips. Those at the Fermi level are averaged over about 0.1 eV, so beside a steep edge they take in its tail.", "The rest of the states lies in shells that aren't named, such as most elements' outer s, or in no orbital, as between the atoms. Most metals' empty p shells aren't projected on, so their neighbours' counts and shares take in part of that weight.", "The empty d shell of Ba is projected on for the shares, and not for the counts.", "The d shell of Ba is wide enough to take in part of the neighbours' states, so its weight at the Fermi level can be too high.", "These states are calculated without spin–orbit coupling, which would split Ba 5p and Sn 5p.", "The remaining notes are on the crystal's structure and ground state.", "r²SCAN puts grey tin, the reference for Sn, about 0.1 eV per atom too far below white tin, the metal (against the real difference in Mehl et al., arXiv:2010.07168). So a metal's formation energy can be about 0.1 eV too high for each Sn atom, as our fit to measured intermetallics also finds, with a wide scatter. That changes its energy above the hull only where elemental Sn is a competing phase."], "structure": {"cell": {"a": 7.037, "c": 6.126}, "sites": [["Ba", "2d", "1/3", "2/3", 0.168], ["Pd", "1a", 0, 0, 0], ["Sn", "6i", 0.1623, 0.8377, 0.685]], "relaxed_in": "r²SCAN", "starting_structure": "a calculated one from the Alexandria database"}, "values": {"filled_shells": {"Ba 5p": {"electrons_per_atom": 6.0, "centre_eV": -14.14, "lower_mark_eV": -14.3, "upper_mark_eV": -13.7}, "Pd 4d": {"electrons_per_atom": 9.4, "centre_eV": -3.37, "lower_mark_eV": -4.6, "upper_mark_eV": -1.9}, "Sn 5s": {"electrons_per_atom": 1.6, "centre_eV": -7.03, "lower_mark_eV": -9.7, "upper_mark_eV": -2.7}, "Sn 5p": {"electrons_per_atom": 2.8, "centre_eV": -2.7, "lower_mark_eV": -7.3, "upper_mark_eV": -0.7}}, "states_at_the_fermi_level_per_eV_per_atom": 0.36, "mean_states_per_eV_per_atom_in_ranges_from_the_fermi_level": {"−1.5 to 0 eV": 0.46, "−0.3 to 0 eV": 0.39, "0 to 0.3 eV": 0.31, "0 to 1.5 eV": 0.46}, "shares_at_the_fermi_level_percent": {"Sn 5p": 65, "Ba 5d": 13, "Sn 5s": 11, "Pd 4d": 5, "the rest": 5}, "states_at_the_fermi_level_per_eV_per_atom_of_its_element": {"Ba 5d": 0.22, "Pd 4d": 0.16, "Sn 5s": 0.061, "Sn 5p": 0.36}}, "ground_state": {"method": "r²SCAN", "program": "our DFT code", "energy_above_hull_meV_per_atom": 51, "magnetic_order": "none"}, "notes_on_the_results": {"notes": ["Within 1.5 eV of the Fermi level the density of states, per eV and atom and averaged over about 0.1 eV, is highest (0.73) at the lower end of that range. Within 1.5 eV of the Fermi level it is lowest (0.26) at −0.40 eV."]}, "run_times": {"this_property": ["Our DFT code, r²SCAN single point with density of states, 2 runs (9 atoms, 6×6×6 k-mesh, 11×11×11 k-mesh for the density of states): 15 to 29 s each on 16 vCPUs (AMD EPYC).", "Of these, the runs added for the analysis of the shells (methods run: r²SCAN) used 4.0 vCPU-minutes.", "Of these, the runs added for the analysis of the Fermi level (methods run: r²SCAN) used 7.7 vCPU-minutes.", "A calculation may also rest on runs that weren't added for it."]}}